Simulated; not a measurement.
{"material": "amorphous As₃₂Ge₁₈Se₃₁S₁₉", "nominal_atomic_percent": {"As": 32.0, "Ge": 18.0, "S": 19.0, "Se": 31.0}, "how_its_cells_were_made": "A learned potential (a NEP) cooled 6 melts of about 100 atoms (starting temperature 1200 K) at 0.7 K/ps, under 0.3 GPa, and another, PET-MAD, annealed them. VASP, in r²SCAN+rVV10 without spin, then relaxed each glass's atoms and volume at 0 K. The melts were cooled under a load, which was chosen to bring six trial glasses near their measured densities. So fast a quench leaves more disorder than a real glass has, and the composition may really crystallise or unmix.", "cell": "Number 1 of 6. One cell's values scatter about the glass's.", "atoms_in_the_cell": {"As": 32, "Ge": 18, "S": 19, "Se": 31}, "structure": {"method": "A learned potential's quench, last relaxed in r²SCAN+rVV10 by our DFT code.", "cubic_cell_side_angstrom": 14.162, "positions_angstrom": {"As": [[13.71, 10.23, 0.01], [3.06, 4.29, 13.49], [11.74, 7.85, 8.83], [6.4, 1.39, 5.41], [7.21, 4.33, 11.21], [3.07, 3.61, 2.79], [5.8, 1.97, 13.32], [0.86, 6.04, 9.69], [10.55, 9.63, 10.13], [6.78, 11.62, 5.84], [7.6, 13.6, 12.3], [7.82, 13.77, 6.45], [8.94, 10.92, 2.07], [10.73, 12.23, 0.91], [6.6, 5.82, 13.1], [6.4, 12.52, 10.36], [9.69, 2.41, 11.65], [1.42, 9.95, 12.48], [5.36, 4.14, 0.23], [7.47, 7.52, 2.39], [13.9, 12.7, 13.68], [5.41, 4.55, 9.43], [2.29, 2.34, 0.75], [1.57, 1.08, 9.51], [8.39, 5.25, 2.31], [1.74, 3.93, 4.85], [9.11, 5.57, 10.26], [10.8, 5.75, 2.62], [13.77, 8.11, 10.27], [2.8, 10.82, 0.21], [4.51, 0.01, 4.66], [3.79, 13.59, 6.99]], "Ge": [[12.68, 2.03, 3.84], [11.33, 11.96, 8.38], [5.16, 7.38, 6.46], [1.1, 0.17, 5.09], [12.76, 9.14, 7.01], [0.09, 6.39, 13.33], [13.71, 13.49, 1.86], [2.4, 5.49, 1.37], [4.33, 1.44, 11.33], [3.82, 7.2, 3.81], [1.58, 7.27, 6.76], [13.07, 4.72, 10.66], [7.87, 10.42, 12.84], [10.33, 6.95, 4.73], [8.21, 5.93, 7.97], [9.24, 8.64, 1.15], [12.59, 0.71, 9.94], [9.26, 0.75, 3.26]], "S": [[1.97, 12.85, 13.67], [3.83, 7.24, 1.61], [12.44, 11.34, 6.59], [11.22, 7.67, 1.5], [0.82, 9.28, 7.36], [8.9, 8.49, 13.08], [6.74, 4.29, 7.62], [13.05, 1.49, 1.72], [2.12, 1.98, 5.94], [14.14, 4.29, 12.7], [0.25, 6.21, 1.39], [3.5, 7.11, 7.94], [2.12, 1.82, 11.57], [0.19, 5.72, 7.53], [12.24, 11.19, 10.27], [13.08, 0.42, 5.33], [1.73, 12.73, 6.51], [9.44, 10.76, 8.48], [0.18, 13.51, 10.05]], "Se": [[12.39, 8.18, 4.86], [1.51, 7.13, 4.38], [8.69, 5.04, 14.07], [5.16, 5.55, 4.92], [11.02, 0.13, 8.27], [4.28, 0.92, 0.66], [6.98, 11.21, 0.73], [10.41, 2.63, 4.14], [8.22, 0.91, 10.52], [9.45, 12.04, 12.15], [9.54, 13.19, 4.86], [1.72, 13.66, 2.89], [11.69, 1.08, 12.07], [4.87, 2.2, 9.14], [7.07, 1.56, 3.13], [9.62, 0.23, 0.97], [4.94, 11.52, 7.38], [6.99, 7.97, 7.9], [6.18, 10.25, 11.19], [13.55, 4.14, 4.4], [13.8, 2.62, 9.11], [10.01, 5.37, 6.51], [4.64, 9.12, 4.92], [12.04, 12.16, 2.96], [8.34, 8.25, 4.5], [4.2, 13.23, 11.08], [5.6, 12.24, 3.88], [1.15, 10.12, 1.79], [2.02, 7.58, 12.53], [12.39, 7.41, 12.24], [10.06, 3.45, 9.49]]}}, "density": {"method": "The volume that VASP's r²SCAN+rVV10 gave after the learned potential's quench.", "known_error": "It was about 4% under the measured density in 32 chalcogenide glasses and films.", "g_per_cm3": 3.95}, "thermal_conductivity": {"method": "Calculated by the harmonic theory of Allen and Feldman, in r²SCAN+rVV10 without spin, by our plane-wave PAW DFT code. That relaxed the cell's atoms again at its volume, to 0.003 eV/Å, and found its force constants by perturbation theory, at 300 eV and Γ. They were interpolated to 4×4×4 wavevectors, with the long-ranged forces of the Born charges. A mode's diffusivity sums its couplings to the others by the heat flux, and we gave that sum's delta function a Gaussian's standard deviation of 0.5 meV, which is four spacings of the lower half of the modes. The modes have Bose–Einstein statistics, and the structure is frozen at every temperature. Anharmonicity, the long free paths of sound waves, any electrons' heat and a film's interfaces are left out.", "known_error": "It usually reads low, and it failed its check on changes. For about 35 chalcogenide glasses and films at room temperature, it gave a median of about 0.75 of the measured value, and 0.6 to 1.15 for eight in ten. Most bulk selenides read about 0.7, as did Ge₂Sb₂Te₅, the best-measured film, while one laboratory's films and two Te-rich glasses mostly read high. It followed the changes among bulk Ge–Ga–Se glasses, but among like tellurides it did worse than assuming none. Other temperatures are unchecked, and many such glasses soften or crystallise below 600 K.", "at_300_k_w_per_m_k": 0.142, "along_x_y_and_z_at_300_k_w_per_m_k": [0.156, 0.139, 0.132], "by_temperature_w_per_m_k": {"100 K": 0.127, "150 K": 0.135, "200 K": 0.139, "250 K": 0.141, "300 K": 0.142, "400 K": 0.144, "500 K": 0.144, "600 K": 0.144}}, "dielectric_response": {"method": "Perturbation theory in r²SCAN+rVV10 by our DFT code, on one shifted k-point, with the ions' part from the harmonic modes at Γ. One soft mode can dominate that part in a cell.", "known_error": "These weren't checked against measurements, and defect levels in a quenched cell's gap can inflate them. In 99 chalcogenide cells the electronic constant was a median 6% above that of a method in VASP, and the static one 9%.", "electronic_dielectric_constant": 6.77, "static_dielectric_constant": 8.77, "mean_born_charges_e": {"As": 0.65, "Ge": 2.37, "S": -1.48, "Se": -1.14}}, "run_times": ["r²SCAN+rVV10 relaxation, perturbation theory with a field and Allen–Feldman sums in our DFT code (100 atoms): 873 s on 16 vCPUs (AMD EPYC)."]}